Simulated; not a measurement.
{"formula": "LiFe(PO4)(OH)", "space_group": "P-1", "property": "band gap and magnetic moments under pressure", "method": {"name": "r²SCAN+U (U = 2.5 eV on Fe), from cells of slightly less and more volume with the shape and atoms relaxed, at 0 K", "program": "dft", "known_error": "In our tests of r²SCAN on nine mostly stiff crystals without moments, the gap's dE/d ln V was on average 1.0 eV from the measured one and its dE/dP 7 meV per GPa, though a soft crystal's error per GPa can be many times that, and those tests say nothing of a magnet's slopes."}, "notes": ["The remaining notes are on the crystal's structure and ground state.", "In our tests on oxides, the gap in r²SCAN with a U missed measured ones by 0.5 eV on average, and was about as often too wide as too narrow.", "r²SCAN+U can choose the wrong magnetic order, or give one to a crystal that really has none."], "caution": "Some of these results are doubtful; see the notes after them.", "values": {"gap_slope_with_pressure_meV_per_GPa": null, "gap_slope_with_log_volume_eV": null, "least_direct_gap_slope_with_log_volume_eV": -0.96, "log_moment_slope_with_log_volume": 0.04, "hydrostatic_bulk_modulus_GPa": 93.6}, "structure": {"cell": {"a": 5.111, "b": 5.358, "c": 7.305, "alpha": 106.32, "beta": 109.22, "gamma": 97.92}, "sites": [["Li", "2i", 0.2532, 0.6068, 0.1747], ["Fe", "1a", 0, 0, 0], ["Fe", "1b", 0, 0, 0.5], ["H", "2i", 0.3574, 0.0675, 0.3451], ["P", "2i", 0.3239, 0.6357, 0.77], ["O", "2i", 0.1131, 0.6543, 0.8815], ["O", "2i", 0.1611, 0.9537, 0.2775], ["O", "2i", 0.2665, 0.7856, 0.6164], ["O", "2i", 0.314, 0.34, 0.665], ["O", "2i", 0.3674, 0.2448, 0.0667]], "relaxed_in": "r²SCAN+U (U = 2.5 eV on Fe)", "starting_structure": "a measured one from the Crystallography Open Database"}, "ground_state": {"method": "r²SCAN+U", "program": "dft", "energy_above_hull_meV_per_atom": 0, "band_gap_eV": 2.89, "magnetic_order": "antiferromagnetic"}, "notes_on_the_results": {"notes": ["With 2% less and more volume (steps of 0.02 in ln V), and the shape and atoms relaxed, in the same magnetic order, the pressure changes by +1.95 and −1.79 GPa, which is a bulk modulus of 93.6 GPa. Each 1% of volume changes a by 0.34%, b by 0.23% and c by 0.41%, and the angles too.", "The r²SCAN+U gap changes by +15 meV when squeezed and by −29 meV when stretched. Those make no single slope, as the top of the valence bands moves to another k-point when stretched. The squeezed side alone gives a dE/d ln V of −0.74 eV and the stretched side −1.44, and neither counts as a result.", "The least direct gap changes by +15 meV when squeezed and by −23 meV when stretched, so its dE/d ln V is −0.96 eV and its dE/dP is 10.3 meV per GPa. The two sides differ, so that slope is rough.", "The integral of the spin density's size, which is 0.53 μB per atom, changes by −0.09% when squeezed and by +0.08% when stretched, so d ln m/d ln V is 0.04.", "A slope of under 1 eV in the volume is within the method's error, so even its sign is unsure."]}, "run_times": {"this_property": ["r²SCAN+U relaxation in a fixed cell, 9 runs (36 atoms, 120 k-points, spin-polarised): from 37 s (2 steps) to 98 s (6 steps) on 16 vCPUs (AMD EPYC), summing to 11 min.", "r²SCAN+U single point with band energies, 3 runs (36 atoms, 120 k-points, bands at 78 k-points, spin-polarised): 47 to 52 s each on 16 vCPUs (AMD EPYC), summing to 2.5 min.", "Together these used 3.7 vCPU-hours."]}}